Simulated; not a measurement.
{"formula": "Co3Al2Si", "space_group": "P4/mmm", "property": "Bader charges", "method": {"name": "r²SCAN, with Bader's analysis of the density", "program": "our DFT code", "known_error": "In our tests on over 100 crystals, our DFT code's and VASP's mean charges of an element differed by 0.01 e in the median, and by about 0.3 e at most, in perchlorates, where our DFT code's match a calculation with all the electrons."}, "notes": ["Sites are numbered by element in the order of the structure's list, and are given only where an element's atoms differ by 0.05 e or more.", "A Bader charge is not an oxidation state: in a salt it's usually smaller, and in an alloy it also counts how the atoms share the space.", "Our own script averages the atoms' charges, and gives any maximum of the density on a bond between two like atoms of a non-metal or metalloid to those atoms.", "Electrons between the atoms, as in an electride, count as an atom's unless the density has a maximum there.", "The remaining notes are on the crystal's structure and ground state.", "r²SCAN puts the magnetic metals Cr, Fe and Co too low in energy beside many of their compounds, so one that has been made can seem unstable, most of all where that element is among its competing phases.", "r²SCAN can give a metal moments that are too large, or that the real one lacks, and can choose the wrong order."], "structure": {"cell": {"a": 2.793, "c": 8.479}, "sites": [["Co", "1a", 0, 0, 0], ["Co", "2g", 0, 0, 0.3467], ["Al", "2h", 0.5, 0.5, 0.1679], ["Si", "1d", 0.5, 0.5, 0.5]], "relaxed_in": "r²SCAN", "starting_structure": "a calculated one from the Alexandria database"}, "values": {"mean_charges_e": {"Co": -1.51, "Al": 2.05, "Si": 0.42}, "charges_of_unlike_sites_e": {"Co1": -2.21, "Co2": -1.15}, "mean_basin_volumes_Å3": {"Co": 15.3, "Al": 4.9, "Si": 10.4}}, "ground_state": {"method": "r²SCAN", "program": "our DFT code", "energy_above_hull_meV_per_atom": 10, "magnetic_order": "ferromagnetic"}, "run_times": {"this_property": ["Our DFT code, r²SCAN single point with Bader charges (6 atoms, 1,568 k-points, spin-polarised): 55 s on 4 vCPUs (AMD EPYC)."]}}